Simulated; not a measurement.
{"molecule": "SnMe3(OSiMe3)", "what": "The cross section and rate for the ionisation of trimethyl(trimethylsiloxo)tin by electrons, with its polarisability, in the gas", "formula": "C6H18OSiSn", "ligands": {"Me": "methyl", "OSiMe3": "trimethylsiloxo"}, "about": "Each species is calculated as one molecule in vacuum, in its lowest form found. Molecules are chosen to fill series, and some have never been made.", "series": ["The ions of MMe3(OSiMe3), in the gas", "The ions of Sn(OSiMe3)X3, in the gas", "The ions of SnMe3X, in the gas"], "method": {"structure": "The lowest form found of the neutral, a singlet, from starts that the learned potential OrbMol-v2 proposed. It was relaxed in ωB97X-D3(BJ), in PySCF.", "cross_section": "The binary-encounter-Bethe (BEB) model of Kim and Rudd (Phys. Rev. A 50, 3954), a formula with no fitted constant, on the binding and kinetic energies of Hartree–Fock orbitals from PySCF 2.15.1. Those are in def2-TZVP. The level with the largest share (78%) of the orbital that ωB97X-D3(BJ)'s ion lacks is moved to ωB97M-V's vertical ionisation energy, as is any that lies above that, and the others keep Hartree–Fock's energies, which are often too deep. The rates depend strongly on those levels, so they're rougher than the peak. It's the total over all the ions that a collision gives, but leaves out excitation followed by autoionisation. Orbitals of like energies are listed together. Atoms beyond Ne have that basis uncontracted, and SBKJC core potentials, after Huo and Kim (Chem. Phys. Lett. 319, 576). Ionisation from those cores is left out.", "on_G₀W₀'s_levels": "The same sum, on ωB97X-D3(BJ)'s orbitals in that basis, with their binding energies from PySCF's G₀W₀ (density-fitted, by analytic continuation), and with no level moved. Each estimates a band of the photoelectron spectrum, without spin–orbit coupling, though beyond about 20 eV a real band often breaks up into satellites. Levels that DFT puts deeper than 40 eV only keep DFT's energies, and are marked so. A level's make-up is Löwdin's, in the free atoms' orbitals.", "dipole_and_polarisability": "ωB97M-V without its VV10 term, in PySCF, with all electrons in x2c-TZVPPall and diffuse functions. The polarisability is the electronic part alone, from the dipole in small static fields."}, "checks_against_measurements": ["On 13 measured peak cross sections of main-group molecules (etchants, CO2 and halides of Si, Ga, Ge and Sn), BEB on Hartree–Fock's levels is off by a mean of 1.54 Å² (20.6%), and it misses the limits that were set beforehand (20% in values, 50% in their differences, and 85% of those with the right sign). Its mean signed error is -9.8%, and its largest is 3.71 Å². Its differences between related molecules are 38% off, and 10 of the 11 that are clearly not zero have the right sign. On those 13, BEB on G₀W₀'s levels is off by 22.7%, and misses the limits too. On 7 more (alcohols, oxides of nitrogen and C2H2), which are too few to judge, the two are off by 12.5% and 20.6%, or 16.1% and 19.5% with a rough value for SiMe4.", "The rates, and the cross sections away from the peak, aren't checked.", "On 240 measured photoelectron bands up to 20 eV, of 50 small closed-shell molecules with no metal (matched in order), G₀W₀ is off by a mean of 0.24 eV (1.6%) and at most 1.0 eV, which passes the limit of 3% that was set beforehand. On 58 measured first bands of closed shells, many with heavy atoms, G₀W₀ is off by a mean of 0.15 eV (1.3%) and at most 0.5 eV, which passes the limit of 3% that was set beforehand. Radicals' aren't checked.", "On 16 measured polarisabilities (of hydrides, halides, three metallocenes and OsO4), ωB97M-V is off by a mean of 0.31 Å³ (3.6%), which passes the limit of 6% that was set beforehand, as do its trends. It had no case like this one, so this counts as unchecked."], "vertical_ionisation_energy_eV": {"ωB97M-V": 9.35, "PBE0-D3(BJ)": 8.89, "r²SCAN-D4": 8.61, "B2GP-PLYP-D3(BJ)": 9.45}, "Hartree–Fock_orbitals_[binding_eV,kinetic_eV,electrons]": [[10.6, 34.6, 2, "moved to the ionisation energy"], [10.8, 31.9, 2], [11.2, 30.0, 4], [13.1, 38.4, 2], [13.4, 41.9, 4], [14.1, 26.6, 2], [14.4, 26.9, 4], [14.9, 25.6, 8], [15.2, 24.9, 8], [15.6, 23.8, 2], [16.1, 25.7, 2], [18.1, 33.4, 2], [24.9, 32.8, 8], [25.8, 29.9, 4], [34.3, 70.5, 2], [304.8, 435.9, 12], [558.0, 794.4, 2]], "BEB_cross_section_Å²": {"10 eV": 0.0949, "12 eV": 0.714, "15 eV": 2.54, "20 eV": 8.6, "30 eV": 17.1, "50 eV": 24.1, "70 eV": 25.4, "100 eV": 24.6, "200 eV": 19.3, "500 eV": 11.2, "1000 eV": 6.77}, "its_peak": {"eV": 73, "Å²": 25.5}, "BEB_rate_coefficient_for_Maxwellian_electrons_m³_per_s": {"kT = 2 eV": {"value": 4.6e-16, "with_the_methods'_highest_and_lowest_ionisation_energies": [4.5e-16, 5.7e-16]}, "kT = 3 eV": {"value": 4.1e-15, "with_the_methods'_highest_and_lowest_ionisation_energies": [4.1e-15, 4.6e-15]}, "kT = 5 eV": {"value": 3e-14, "with_the_methods'_highest_and_lowest_ionisation_energies": [3e-14, 3.2e-14]}, "kT = 10 eV": {"value": 1.7e-13, "with_the_methods'_highest_and_lowest_ionisation_energies": [1.7e-13, 1.7e-13]}}, "on_G₀W₀'s_levels": {"G₀W₀_levels_[binding_eV,kinetic_eV,electrons,make-up]": [[9.7, 42.6, 2, "50% C 2p, 35% O 2p"], [10.0, 40.2, 2, "54% C 2p, 29% O 2p"], [10.5, 28.2, 4, "70% C 2p"], [11.9, 40.7, 4, "47% O 2p, 29% C 2p"], [12.2, 40.8, 2, "38% O 2p, 37% C 2p"], [13.3, 27.3, 2, "58% C 2p, 40% H 1s"], [13.6, 27.1, 4, "57% C 2p, 36% H 1s"], [14.0, 26.0, 8, "59% C 2p, 36% H 1s"], [14.3, 24.9, 8, "58% C 2p, 34% H 1s"], [14.7, 24.2, 4, "55% C 2p, 22% H 1s"], [16.4, 30.8, 2, "38% O 2p, 27% C 2p"], [21.9, 33.7, 8, "52% C 2s, 38% H 1s"], [22.6, 30.4, 4, "50% C 2s, 34% H 1s"], [28.6, 70.2, 2, "75% O 2s"], [278.9, 435.5, 12, "99% C 1s", "DFT's"], [521.6, 793.9, 2, "100% O 1s", "DFT's"]], "BEB_cross_section_Å²": {"10 eV": 0.0355, "12 eV": 0.922, "15 eV": 3.78, "20 eV": 10.7, "30 eV": 20.2, "50 eV": 27.4, "70 eV": 28.6, "100 eV": 27.5, "200 eV": 21.3, "500 eV": 12.3, "1000 eV": 7.39}, "its_peak": {"eV": 70, "Å²": 28.6}, "BEB_rate_coefficient_for_Maxwellian_electrons_m³_per_s": {"kT = 2 eV": 6.1e-16, "kT = 3 eV": 5.4e-15, "kT = 5 eV": 3.7e-14, "kT = 10 eV": 2e-13}, "agreement": "Its first level, at 9.73 eV, is 4% above ωB97M-V's vertical ionisation energy without its spin–orbit shift. Its peak is 12% above that on Hartree–Fock's levels, and its rate at kT = 3 eV is 30% above theirs."}, "in_ωB97M-V": {"dipole_moment_D": 1.94, "mean_polarisability_Å³": 20.9}, "atoms_in_ωB97X-D3(BJ)_Å": "Sn 0.000 0.000 0.000; C -1.762 -1.167 0.175; H -1.642 -1.953 0.936; H -1.992 -1.642 -0.789; H -2.609 -0.527 0.460; C 0.427 1.135 1.749; H -0.433 1.771 2.004; H 1.304 1.778 1.586; H 0.636 0.470 2.601; C 1.674 -1.110 -0.694; H 1.873 -1.970 -0.037; H 1.476 -1.482 -1.710; H 2.570 -0.474 -0.722; C 2.168 2.493 -1.698; Si 0.304 2.683 -1.836; C -0.150 3.104 -3.598; C -0.237 4.073 -0.701; O -0.440 1.287 -1.424; H 2.679 3.425 -1.988; H 2.478 2.256 -0.667; H 2.534 1.689 -2.356; H -1.241 3.214 -3.703; H 0.320 4.048 -3.918; H 0.176 2.309 -4.288; H -1.330 4.204 -0.738; H 0.043 3.868 0.345; H 0.229 5.028 -0.992", "run_times": ["ωB97X-D3(BJ) relaxations of a neutral species, with its vibrations, and its single points in four functionals and with spin–orbit coupling, and its ions at that structure, its Hartree–Fock orbitals and its dipole in small fields, in PySCF (27 atoms): 1,062 s on 16 vCPUs (AMD EPYC).", "ωB97X-D3(BJ) single points of a neutral and its cation, with the neutral's Hartree–Fock orbitals and G0W0 levels, in PySCF (27 atoms): 214 s on 16 vCPUs (Intel Xeon)."]}